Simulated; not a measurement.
{"about": "The threshold displacement energy is the least kinetic energy that one atom of a crystal has to be given for a defect to be left behind. It decides which ions and electrons damage the crystal in plasma etching, ion implantation and electron microscopy, and it depends strongly on the direction of the kick. This record gathers one atom's thresholds in all the directions that were calculated, each of which has a record of its own. Simulators of implantation and radiation damage take the mean over directions. The damage may be among any of the crystal's elements, and not only the struck one.", "case": "F, bonded to 2 Al, in AlF3 (α-AlF₃ structure)", "method": "Born–Oppenheimer molecular dynamics in r²SCAN, in VASP (plane waves to 450 eV, the PAW files Al_GW, F_GW_new, the Γ point alone, no spin, and Gaussian smearing of 0.1 eV), in a cell of 176 atoms at the lattice constants of r²SCAN. One atom of the relaxed crystal is given the kick, and our own velocity Verlet integrator moves the atoms on VASP's forces. Friction on the half of the atoms that lie farthest from the kick stands in for the rest of the crystal. A trajectory ends once every atom is back on a site of its own element, though not necessarily its first one, or once the damage has stopped changing. What is left is then relaxed, and counts as damage if an atom is still out of place and the cell lies over 0.5 eV above the perfect one. The kick is raised in strides of 20%, or more while no atom gets far, and the first stride that leaves damage is halved. Where an atom first went over 1.8 bonds and came back, at under two thirds of the threshold, the kicks 9.5% on either side are tried too.", "limits": "The nuclei are classical and start at rest, with no thermal or zero-point motion, which would blur the threshold. The electrons stay in their lowest state without spin, so excited states and doping play no part. The cell as a whole is neutral, though a vacancy and an interstitial in it can take opposite charges. Damage counts as lasting if it's still there at the end, however small the barrier to its healing, so much of it may not survive at room temperature. A stronger kick doesn't always leave more damage, and a narrow window of damage can be missed between the kicks that were tried, or below them.", "tests_of_the_method": "The cell's size, the friction and the rules for ending a trajectory were tested without DFT, on 180 thresholds in eight classical models of Si, diamond, SiC, GaN, CdTe, quartz and MgO, against longer runs in cells of about 4,000 atoms with no friction, and with the damage relaxed in both. Of the thresholds for any damage, 60% were the same and 86% within 20%, but 8% differed by over a factor of 1.5, and those for a vacancy and an interstitial did about as well. In the same models a search in steps of 9.5% found a lower window of damage in a tenth of the cases, a median 30% lower. The PAW files' errors at short range are from two free atoms' energy in r²SCAN, in VASP at 400 eV, less that with all electrons, in PySCF. Of 24 relaxed vacancy–interstitial pairs that were drawn at random (in Al2O3, AlN, GaAs, Ge, MgO, Si3N4, SiC, SiGe, SiO2), and run for 0.5 ps at about 250 K, 24 lasted. ", "lab_check": "In crystals of this sort these thresholds haven't been checked against measurements. In oxides, the same method's least thresholds for O came out 60% and 72% under two measured ones.", "crystal_in_r²SCAN": {"name": "AlF3 (α-AlF₃ structure)", "axes_in_which_directions_are_indexed_Å": {"a": [4.844, 0.0, 0.0], "b": [-2.422, 4.195, 0.0], "c": [0.0, 0.0, 12.475]}, "volume_per_atom_Å³": 10.56, "masses_Da": {"Al": 26.98, "F": 19.0}, "shortest_distance_between_the_supercell's_images_Å": 12.9, "the_struck_atom's_bonds_Å": {"Al": [1.8, 1.8]}, "the_struck_atom's_Bader_charge": -0.86, "mean_Bader_charges": {"Al": 2.58, "F": -0.86}}, "threshold_in_r²SCAN_for_any_lasting_damage": {"least_found": {"eV": 18.0, "direction": "random direction 4, along [−0.58 −0.37 0.94 1], 82° from pointing at a bonded neighbour"}, "mean_over_random_directions": {"eV": 33.8, "standard_error_eV": 4.4, "standard_error_as_percent": 13, "directions": 6}}, "threshold_in_r²SCAN_for_a_vacancy_and_an_interstitial": {"least_found": {"eV": 19.7, "direction": "about 3° off [−1 0 1 0], 78° from pointing at a bonded neighbour"}, "mean_over_random_directions": {"eV": 34.1, "standard_error_eV": 4.2, "standard_error_as_percent": 12, "directions": 6}}, "by_direction_in_r²SCAN": [{"direction": "about 3° off [0 0 0 1], 54° from pointing at a bonded neighbour", "unit_vector": [0.053, 0.004, 0.999], "for_any_lasting_damage_eV": 34.2, "for_a_vacancy_and_an_interstitial_eV": 34.2, "note": "In this direction the damage was watched three times as long as in others, since that of one kick had healed, or seemed to change, after the usual time."}, {"direction": "about 3° off [1 1 −2 0], 39° from pointing at a bonded neighbour", "unit_vector": [0.472, 0.88, -0.042], "for_any_lasting_damage_eV": 21.6, "for_a_vacancy_and_an_interstitial_eV": 21.6}, {"direction": "about 3° off [1 0 −1 0], 49° from pointing at a bonded neighbour", "unit_vector": [0.84, 0.543, 0.016], "for_any_lasting_damage_eV": 28.4, "for_a_vacancy_and_an_interstitial_eV": 28.4}, {"direction": "about 3° off [−1 0 1 0], 78° from pointing at a bonded neighbour", "unit_vector": [-0.846, -0.532, -0.036], "for_any_lasting_damage_eV": 19.7, "for_a_vacancy_and_an_interstitial_eV": 19.7}, {"direction": "about 3° off the line of one of its bonds, towards that neighbour, 3° from pointing at a bonded neighbour", "unit_vector": [0.232, -0.801, -0.552], "for_any_lasting_damage_eV": 53.8, "for_a_vacancy_and_an_interstitial_eV": 53.8, "doubts": ["Some of these results are doubtful; see the notes after them."], "notes_on_the_results": {"doubts": ["At 51.4 eV a Al–F distance fell to 0.98 Å, where these PAW files put two free atoms' energy 2.8 eV (5% of the kick) under that with all electrons.", "At 56.3 eV a Al–F distance fell to 0.96 Å, where these PAW files put two free atoms' energy 3.3 eV (6% of the kick) under that with all electrons."]}}, {"direction": "about 3° off the line of one of its bonds, away from that neighbour, 29° from pointing at a bonded neighbour", "unit_vector": [-0.238, 0.803, 0.546], "for_any_lasting_damage_eV": 37.4, "for_a_vacancy_and_an_interstitial_eV": 37.4}, {"direction": "random direction 1, along [0.86 0.14 −1 0.32], 29° from pointing at a bonded neighbour", "unit_vector": [0.706, 0.545, 0.453], "for_any_lasting_damage_eV": 41.0, "for_a_vacancy_and_an_interstitial_eV": 41.0, "note": "In this direction the damage was watched three times as long as in others, since that of one kick had healed, or seemed to change, after the usual time."}, {"direction": "random direction 2, along [0.76 0.24 −1 0.91], 28° from pointing at a bonded neighbour", "unit_vector": [0.403, 0.38, 0.833], "for_any_lasting_damage_eV": 44.8, "for_a_vacancy_and_an_interstitial_eV": 44.8}, {"direction": "random direction 3, along [0.7 0.3 −1 0.95], 28° from pointing at a bonded neighbour", "unit_vector": [0.365, 0.389, 0.846], "for_any_lasting_damage_eV": 41.0, "for_a_vacancy_and_an_interstitial_eV": 41.0}, {"direction": "random direction 4, along [−0.58 −0.37 0.94 1], 82° from pointing at a bonded neighbour", "unit_vector": [-0.294, -0.385, 0.875], "for_any_lasting_damage_eV": 18.0, "for_a_vacancy_and_an_interstitial_eV": 19.7, "note": "In this direction the damage was watched three times as long as in others, since that of one kick had healed, or seemed to change, after the usual time.", "doubts": ["Some of these results are doubtful; see the notes after them."], "notes_on_the_results": {"doubts": ["At 18.8 eV a site of F is left over, but counts as switched bonds since nearly every atom keeps its usual number of neighbours, so the threshold for a vacancy may rest on our rule for an empty site."]}}, {"direction": "random direction 5, along [−0.74 −0.26 1 0.58], 97° from pointing at a bonded neighbour", "unit_vector": [-0.513, -0.51, 0.69], "for_any_lasting_damage_eV": 23.7, "for_a_vacancy_and_an_interstitial_eV": 23.7}, {"direction": "random direction 6, along [−0.81 −0.19 1 0.1], 79° from pointing at a bonded neighbour", "unit_vector": [-0.75, -0.641, 0.163], "for_any_lasting_damage_eV": 34.2, "for_a_vacancy_and_an_interstitial_eV": 34.2, "doubts": ["Some of these results are doubtful; see the notes after them."], "notes_on_the_results": {"doubts": ["At 35.7 eV the interstitial went so far that it ends nearer a periodic image of its vacancy than the vacancy itself."]}}], "structures": {"about": "Lengths are in Å, positions are Cartesian, and atoms are counted from 0.", "primitive_cell": {"symbols": ["Al", "Al", "F", "F", "F", "F", "F", "F"], "cell": [[2.422, 1.3984, 4.1584], [-2.422, 1.3984, 4.1584], [0.0, -2.7967, 4.1584]], "positions": [[0.0, 0.0, 6.2376], [0.0, 0.0, 0.0], [-0.4481, -1.3984, 5.198], [1.435, 0.3111, 5.198], [-0.987, 1.0872, 5.198], [0.4481, 1.3984, 7.2772], [-1.435, -0.3111, 7.2772], [0.987, -1.0872, 7.2772]]}, "struck_atom_of_the_primitive_cell": 2, "supercell_in_primitive_vectors": [[0, 3, -2], [-2, 0, 3], [2, 1, 0]], "struck_atom_of_the_supercell": {"number": 2, "starts_at": [-5.292, -4.195, 9.356]}}, "run_times": ["a leg of a r²SCAN trajectory in VASP, 210 runs (176 atoms): 321 to 4,269 s each on 32 vCPUs (AMD EPYC, Intel Xeon).", "r²SCAN relaxation after a trajectory, in VASP, 22 runs (176 atoms): 580 to 2,995 s each on 32 vCPUs (AMD EPYC, Intel Xeon)."]}